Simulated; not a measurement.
{"material": "amorphous Sn₄₄In₂₁Ga₁₈Al₁₇ oxide", "family": "amorphous oxide semiconductors", "design": {"base": "Sn", "second": "In", "second_percent": 21, "third": "Al", "third_percent": 17, "fourth": "Ga", "fourth_percent": 18}, "nominal_atomic_percent": {"Al": 6.25, "Ga": 6.62, "In": 7.72, "O": 63.24, "Sn": 16.18}, "method": "One cell of this glass, which learned potentials quenched from the melt and DFT then relaxed. One cell's values scatter about the glass's. Springs kept the hot anions from pairing. So fast a quench leaves more disorder than a real glass has, and the composition may really crystallise or unmix. VASP then calculated the cells in r²SCAN+rVV10 at one k-point, without spin. A cell counts as relaxed if no force is over 0.15 eV/Å. A learned potential proposes how the ions follow a strain or a field, and directions in which it slides are pinned. That can leave one cell's modulus a fifth too high. The moduli are Voigt's averages, an upper bound. Neighbours are counted within 1.32 times the cation's usual distance to its three nearest anions, and their means are over the cations. The mean bond length averages each kind of bond's median. The formation energy is from the elements' crystals and molecules, whose runs had their own cutoff and k-meshes, with no correction. The electrons' responses are plain r²SCAN's. The spectrum is of independent electrons on a finer mesh, with the empty bands raised by HSE06's shift. Tauc's line is fitted where α is 30,000 to 200,000 per cm, and no gap is given where it ends well below the cells' lowest transitions. The index is at 633 nm, from ε∞ in a finite field, with that spectrum's dispersion.", "check_against_measurements": {"summary": "Against measurements on dense films and bulk glasses of oxides and oxynitrides, this method's mean error, and its root-mean-square error in a change, were: density 1% low and 5% (45 cases); Young's modulus 18% low and 21% (29 cases); index 1% high and 3% (34 cases); dielectric constant κ 3% low and 37% (76 cases); Tauc gap 13% low and 23% (31 cases, and 1 with no value). Over amorphous materials of all sorts, they were 1% high and 2% for 50 bond lengths, and 1% high and 13% for 53 coordination numbers. No formation energy or thermal conductivity was compared.", "properties": {"density": {"bar": "met", "least_change_taken_as_resolved": "12%"}, "Young's modulus": {"bar": "missed, with an error in a change of 21% (23% among films), against a bar of 11% and 64% for predicting no change", "least_change_taken_as_resolved": "26%"}, "refractive index": {"bar": "missed, with an error in a change of 4.1% among films, against a bar of 3.5% and 19% for predicting no change", "least_change_taken_as_resolved": "7%"}, "dielectric constant κ": {"bar": "missed, with an error in a change of 37% (45% among films), against a bar of 15% and 90% for predicting no change", "least_change_taken_as_resolved": "57%"}, "mean bond length": {"bar": "missed, with an error in a change of 2.7% among films, against a bar of 2% and 22% for predicting no change", "least_change_taken_as_resolved": "4%"}, "mean coordination number": {"bar": "missed, with an error in a change of 13% (15% among films), against a bar of 10% and 69% for predicting no change", "least_change_taken_as_resolved": "17%"}}}, "atoms_in_the_cell": {"Al": 6, "Ga": 6, "In": 8, "O": 62, "Sn": 16}, "density_g_per_cm3": 5.911, "youngs_modulus_gpa": 120.471, "mean_coordination": 5.361, "mean_bond_length_angstrom": 2.027, "formation_energy_ev_per_atom": -2.006, "bulk_modulus_gpa": 107.967, "shear_modulus_gpa": 45.84, "failures": [], "structure_from_the_learned_potential": {"cubic_cell_side_angstrom": 10.736, "positions_angstrom": {"Al": [[8.962, 3.932, 8.431], [9.392, 0.726, 7.616], [8.068, 9.749, 9.774], [2.227, 3.455, 3.506], [4.149, 0.991, 9.104], [7.254, 2.167, 4.026]], "Ga": [[7.993, 2.098, 0.769], [4.74, 10.02, 1.623], [9.005, 10.525, 4.266], [0.424, 6.109, 3.505], [5.157, 4.508, 4.315], [2.759, 6.169, 5.442]], "In": [[9.736, 10.132, 1.178], [5.197, 6.04, 1.452], [4.84, 0.439, 4.54], [2.573, 8.789, 3.755], [3.275, 3.267, 6.741], [3.211, 6.096, 9.079], [8.628, 7.403, 1.864], [6.504, 2.446, 7.029]], "O": [[4.767, 9.13, 3.326], [9.423, 4.876, 6.948], [2.242, 8.14, 9.302], [1.753, 7.377, 2.481], [0.937, 3.746, 2.266], [1.596, 9.424, 7.037], [5.942, 9.44, 0.39], [8.306, 0.486, 0.016], [0.301, 1.008, 7.022], [2.114, 6.321, 7.25], [4.598, 7.424, 8.087], [7.147, 8.273, 5.386], [6.222, 3.34, 3.24], [0.19, 0.95, 1.793], [8.26, 1.697, 2.611], [5.464, 2.089, 8.781], [8.563, 8.537, 0.169], [7.646, 0.759, 7.469], [5.309, 0.851, 2.494], [3.983, 7.317, 0.265], [9.142, 9.871, 6.113], [6.427, 2.898, 0.493], [6.15, 6.138, 10.229], [2.828, 9.811, 1.432], [7.246, 3.961, 8.403], [4.236, 9.97, 8.882], [10.083, 1.392, 4.413], [3.867, 1.343, 0.098], [4.056, 4.89, 5.772], [7.797, 3.1, 5.469], [1.227, 0.367, 9.727], [2.865, 10.561, 4.806], [4.147, 4.4, 8.487], [9.395, 3.329, 0.914], [7.191, 0.477, 4.719], [4.377, 4.306, 0.574], [8.899, 9.327, 2.877], [2.742, 1.892, 2.438], [0.376, 8.899, 0.195], [5.103, 10.127, 6.368], [9.558, 10.092, 8.75], [9.616, 2.304, 8.558], [4.498, 6.23, 3.429], [1.356, 7.405, 4.931], [1.3, 2.88, 10.5], [10.246, 6.103, 1.79], [6.998, 9.019, 8.566], [1.995, 2.519, 5.042], [10.004, 4.981, 9.434], [1.708, 5.044, 4.31], [6.596, 5.634, 5.009], [10.391, 7.606, 7.71], [3.851, 7.81, 5.465], [3.858, 3.872, 3.154], [0.347, 9.763, 4.446], [1.602, 5.925, 10.511], [4.979, 2.295, 5.62], [1.306, 3.869, 7.69], [9.643, 4.335, 3.775], [6.787, 6.978, 2.514], [9.635, 6.784, 4.684], [2.889, 1.625, 7.985]], "Sn": [[4.673, 2.641, 1.763], [0.651, 9.256, 8.899], [2.055, 7.896, 0.609], [5.478, 8.156, 9.707], [1.013, 2.13, 8.651], [1.141, 0.742, 5.235], [8.476, 5.046, 5.163], [0.275, 4.564, 0.48], [10.561, 8.325, 5.801], [7.057, 9.765, 6.63], [5.754, 7.513, 4.27], [1.972, 1.054, 0.822], [5.677, 4.04, 9.696], [10.065, 2.636, 2.777], [0.348, 5.671, 7.826], [3.594, 8.972, 7.206]]}}, "structure_relaxed_by_dft": {"cubic_cell_side_angstrom": 10.724, "positions_angstrom": {"Al": [[8.948, 3.934, 8.426], [9.374, 0.725, 7.627], [8.038, 9.734, 9.776], [2.226, 3.446, 3.512], [4.145, 0.984, 9.095], [7.24, 2.17, 4.018]], "Ga": [[7.982, 2.098, 0.767], [4.753, 10.017, 1.601], [8.991, 10.516, 4.262], [0.432, 6.104, 3.497], [5.159, 4.496, 4.316], [2.771, 6.165, 5.429]], "In": [[9.724, 10.113, 1.18], [5.158, 6.012, 1.465], [4.828, 0.438, 4.53], [2.586, 8.774, 3.743], [3.271, 3.261, 6.735], [3.209, 6.082, 9.065], [8.606, 7.388, 1.87], [6.498, 2.444, 7.017]], "O": [[4.773, 9.129, 3.313], [9.412, 4.874, 6.941], [2.243, 8.137, 9.28], [1.763, 7.357, 2.472], [0.949, 3.738, 2.267], [1.584, 9.423, 7.023], [5.958, 9.448, 0.358], [8.295, 0.485, 0.016], [0.292, 1.006, 7.023], [2.116, 6.311, 7.238], [4.596, 7.407, 8.079], [7.148, 8.276, 5.364], [6.227, 3.353, 3.219], [0.186, 0.951, 1.793], [8.251, 1.693, 2.612], [5.456, 2.087, 8.766], [8.544, 8.511, 0.17], [7.633, 0.761, 7.464], [5.323, 0.857, 2.486], [3.989, 7.327, 0.28], [9.137, 9.859, 6.116], [6.411, 2.896, 0.49], [6.14, 6.113, 10.221], [2.829, 9.8, 1.426], [7.232, 3.973, 8.388], [4.231, 9.957, 8.872], [10.077, 1.398, 4.416], [3.866, 1.333, 0.103], [4.065, 4.88, 5.775], [7.784, 3.104, 5.458], [1.23, 0.363, 9.718], [2.86, 10.542, 4.807], [4.133, 4.382, 8.473], [9.385, 3.336, 0.916], [7.18, 0.484, 4.716], [4.351, 4.293, 0.56], [8.87, 9.309, 2.876], [2.745, 1.877, 2.449], [0.375, 8.883, 0.2], [5.099, 10.111, 6.356], [9.535, 10.076, 8.752], [9.597, 2.305, 8.561], [4.468, 6.231, 3.443], [1.362, 7.407, 4.921], [1.301, 2.88, 10.495], [10.24, 6.101, 1.78], [6.995, 8.997, 8.547], [1.997, 2.51, 5.046], [10.002, 4.971, 9.427], [1.702, 5.027, 4.323], [6.595, 5.641, 4.999], [10.384, 7.599, 7.703], [3.861, 7.805, 5.467], [3.85, 3.878, 3.136], [0.339, 9.753, 4.42], [1.603, 5.924, 10.499], [4.974, 2.295, 5.599], [1.304, 3.861, 7.677], [9.63, 4.332, 3.763], [6.752, 6.978, 2.496], [9.624, 6.778, 4.683], [2.883, 1.619, 7.98]], "Sn": [[4.666, 2.636, 1.758], [0.641, 9.244, 8.89], [2.055, 7.887, 0.603], [5.494, 8.118, 9.699], [1.009, 2.128, 8.648], [1.138, 0.731, 5.241], [8.471, 5.045, 5.156], [0.279, 4.566, 0.488], [10.554, 8.322, 5.791], [7.049, 9.752, 6.623], [5.749, 7.511, 4.26], [1.967, 1.048, 0.826], [5.664, 4.028, 9.679], [10.057, 2.633, 2.779], [0.35, 5.664, 7.818], [3.588, 8.962, 7.204]]}}, "run_times": ["melt and quench on the learned potential PET-MAD-S 1.6 (with VASP's single points, to correct its pressure), 6 runs (98 to 103 atoms): 1,941 to 3,382 s each on 16 vCPUs (AMD EPYC, Intel Xeon).", "r²SCAN+rVV10 relaxation in VASP, 6 runs (98 to 103 atoms): 700 to 1,101 s each on 16 vCPUs (AMD EPYC, Intel Xeon).", "r²SCAN response to a field in VASP, 4 runs (98 to 103 atoms): 2,204 to 4,005 s each on 16 vCPUs (AMD EPYC).", "r²SCAN+rVV10 force constants in VASP, 4 runs (98 to 103 atoms): 1,306 to 1,578 s each on 16 vCPUs (AMD EPYC, Intel Xeon).", "r²SCAN+rVV10 elastic constants in VASP, 6 runs (98 to 103 atoms): 2,030 to 4,644 s each on 16 vCPUs (AMD EPYC, Intel Xeon).", "HSE06 levels in VASP, 4 runs (98 to 103 atoms): 169 to 716 s each on 16 vCPUs (AMD EPYC, Intel Xeon).", "r²SCAN optical spectrum in VASP, 4 runs (98 to 103 atoms): 1,797 to 3,112 s each on 16 vCPUs (AMD EPYC)."]}